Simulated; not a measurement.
{"material": "amorphous SiO₂/largely crystalline HfO₂ with an oxide layer of 50% Rb and 50% Zr", "family": "dipole layers between amorphous silica and largely crystalline hafnia", "design": {"dopant": "Rb", "codopant": "Zr", "share": 50}, "added_cations_1e14_per_cm2": {"Rb": 3.63, "Zr": 3.63}, "method": "Learned potentials made this structure. NEP89 quenched the two films, and PET-MAD relaxed them, and then, with every mass set to 25 u, melted the middle of the stack at 5000 K, held it at 3200 K for 4.5 ps, cooled it to 1400 K in 9 ps and then to 100 K, and relaxed it. r²SCAN at 500 eV (PAW, Γ point, dipole correction) then relaxed it for up to 12 steps, towards 0.12 eV/Å. Atoms tagged 0 stayed where the potentials put them, and those tagged 2 moved as one body. The undoped stacks' and crystalline oxides' values were calculated beforehand in the DFT code, with the same PAW files. A threshold shift is the vacuum step of a blank, which is the same stack with a layer of HfO₂, less this stack's.", "check_against_measurements": "This method missed its check: for six elements, differences between mean shifts were 0.32 V off, where 0.25 was allowed and predicting no change gives 0.44. That supports a large change's direction, and not its size. The other quantities are unchecked. No measured shift was compared for Rb. No measured shift was compared for Zr.", "limits": "There is no silicon channel, gate metal or fixed charge, and the layer was put at the interface by hand. The potentials have no explicit long-range electrostatics. PET-MAD's energies favour large dipoles more than r²SCAN's do, so it probably exaggerates differences between layers. The slab's free faces can set its gap. The melt's height is fixed by an assumed volume for each oxide, which the added thickness mostly repeats.", "note": "This is one small glass. Its step scatters from glass to glass by 0.6 to 1.2 V, depending on the layer, so only the mean of many is a prediction. A state's shares are as the DFT code divides it among the atoms, and another division would give other shares.", "zero_of_the_shifts": "The blank only adds HfO₂ to HfO₂, which should shift nothing, yet its vacuum step lies 0.26 ± 0.05 V from that of the stack with no layer, for an unknown cause. So the zero of these shifts is unsure by about that much, and those from the blank were mostly more negative than the measured ones.", "threshold_shift_of_all_cells_V": {"mean": -1.13, "standard_error": 0.084, "cells": 127, "mean_from_the_stack_with_no_layer": -0.869}, "r2SCAN": {"vacuum_step_hafnia_less_silica_eV": -1.248, "slab_gap_eV": 3.135, "highest_filled_state_shares": {"Si": 0.05, "O": 0.94, "Hf": 0.0, "Rb": 0.01, "Zr": 0.0}, "lowest_empty_state_shares": {"Si": 0.02, "O": 0.42, "Hf": 0.02, "Rb": 0.08, "Zr": 0.47}, "threshold_shift_V": -0.835, "largest_force_left_eV_per_angstrom": 0.096, "dopants": {"Rb": {"effective_coordination_number": 5.72, "oxygen_bond_angstrom": 2.934, "share_of_its_oxygens_on_Si": 0.73, "share_of_its_oxygens_on_Hf": 0.27}, "Zr": {"effective_coordination_number": 5.43, "oxygen_bond_angstrom": 2.088, "share_of_its_oxygens_on_Si": 0.29, "share_of_its_oxygens_on_Hf": 0.59}}, "Si_O_Si_bridges": 44, "oxygens_on_one_Si": 8, "O_O_bonds": 0}, "structure_from_the_learned_potentials": {"cell_angstrom": [10.5, 10.5, 29.0], "elements": "Si Si Si O O Si O Si O O O O O Si O Si O Si O O O Si O O Si O O O O O Si Si Si O Si Si O Si O O O O Si O Si O O O O O Si Si O O O Si Si O O O Si O O Si O O O O O O O O Hf O O O Hf O O O O O O O O O O O Hf Hf O O O O Hf O Hf Hf Hf Hf Hf O O O O Hf O Hf O Hf Hf O O O O Hf O O Hf O Hf Hf Hf O O Hf Hf O Hf Hf O O O O Hf O O O O O O O O O Rb O O O O Rb O O Zr Rb O Rb Zr O Zr O O Zr", "tags": "100000100111101010100010000011111100110000011010001111111110111101101000122212212212222111111221112121211212122211211122211221112212212111221221111111111111111111", "positions_angstrom": [[6.941, 6.191, 12.972], [4.351, 6.326, 8.647], [2.448, 8.462, 7.798], [2.838, 4.144, 5.958], [7.627, 9.33, 5.101], [5.653, 1.527, 7.548], [5.24, 0.642, 8.838], [7.677, 0.293, 5.795], [6.146, 0.677, 6.228], [5.61, 8.184, 16.665], [9.627, 8.142, 10.156], [5.714, 5.774, 11.959], [7.833, 9.341, 14.938], [7.079, 5.138, 5.901], [10.2, 8.938, 13.905], [1.261, 4.443, 6.208], [3.887, 6.242, 10.19], [0.442, 7.311, 6.149], [3.299, 10.192, 10.723], [1.574, 8.473, 6.415], [0.241, 3.421, 5.407], [9.214, 2.897, 5.723], [8.785, 6.846, 14.878], [8.537, 1.519, 5.064], [8.112, 7.9, 5.731], [5.745, 7.101, 8.489], [7.882, 7.853, 7.352], [10.353, 6.924, 7.6], [0.763, 0.738, 10.697], [1.788, 9.981, 12.854], [0.14, 7.324, 9.196], [1.122, 8.545, 13.249], [8.075, 7.878, 10.685], [0.328, 5.853, 9.875], [7.291, 6.694, 8.341], [4.309, 4.074, 6.637], [7.928, 4.905, 13.067], [9.152, 8.408, 15.066], [3.362, 9.729, 8.146], [4.557, 2.524, 6.949], [8.149, 4.062, 5.339], [8.451, 0.153, 7.213], [8.473, 1.536, 8.081], [7.12, 9.05, 10.353], [3.734, 0.31, 9.28], [7.405, 5.312, 7.492], [1.447, 8.288, 9.075], [3.285, 7.091, 7.713], [7.002, 2.208, 8.151], [9.685, 7.836, 5.296], [2.088, 0.421, 11.559], [1.681, 6.258, 13.036], [7.878, 6.443, 9.8], [3.074, 5.554, 12.596], [10.252, 3.234, 10.001], [9.95, 1.753, 10.709], [3.079, 2.867, 10.68], [8.936, 1.172, 9.568], [9.281, 1.872, 12.125], [4.376, 4.826, 8.071], [4.252, 5.353, 11.487], [4.393, 3.733, 11.133], [2.101, 4.05, 10.251], [0.745, 4.369, 9.427], [0.984, 4.418, 7.828], [3.147, 1.85, 9.403], [2.663, 1.915, 11.964], [9.368, 2.627, 7.321], [1.067, 7.429, 12.032], [7.318, 6.586, 5.166], [1.026, 5.926, 5.57], [5.529, 4.662, 5.711], [1.482, 9.908, 19.813], [3.915, 6.414, 22.113], [6.402, 1.167, 23.872], [3.915, 9.913, 22.115], [6.83, 2.989, 19.889], [6.445, 6.414, 21.916], [1.198, 6.41, 21.937], [5.361, 4.576, 20.243], [6.402, 4.665, 23.87], [3.603, 1.16, 23.933], [5.321, 1.162, 20.318], [8.842, 8.161, 23.936], [1.157, 4.66, 23.893], [6.402, 8.17, 23.866], [9.172, 2.907, 22.121], [3.038, 6.407, 18.16], [6.769, 9.889, 19.842], [4.185, 8.176, 18.473], [5.34, 8.255, 20.179], [0.111, 4.604, 20.165], [5.5, 6.367, 18.413], [6.444, 9.921, 21.912], [2.454, 6.411, 23.516], [9.82, 8.494, 16.495], [1.562, 6.421, 19.794], [9.495, 4.694, 18.331], [10.29, 1.158, 22.416], [9.294, 1.173, 18.442], [7.695, 9.912, 23.5], [2.628, 4.662, 19.988], [1.199, 9.912, 21.935], [0.1, 2.769, 18.264], [2.988, 2.895, 18.217], [2.454, 2.909, 23.516], [8.047, 3.148, 18.185], [10.287, 4.658, 22.418], [7.938, 8.123, 19.976], [7.695, 6.411, 23.503], [2.454, 9.911, 23.517], [9.171, 9.909, 22.119], [2.65, 8.155, 19.954], [2.6, 1.164, 20.105], [6.447, 2.91, 21.913], [1.439, 2.902, 19.795], [5.108, 4.64, 16.621], [7.87, 1.171, 19.892], [7.695, 2.908, 23.502], [3.602, 8.161, 23.932], [5.033, 4.663, 22.397], [4.169, 4.663, 18.575], [6.892, 6.41, 19.837], [1.199, 2.905, 21.934], [3.918, 2.912, 22.117], [9.456, 8.176, 18.451], [4.043, 1.166, 18.713], [10.067, 4.545, 16.371], [5.032, 8.165, 22.394], [5.034, 1.163, 22.396], [2.99, 9.937, 18.234], [1.158, 8.162, 23.893], [8.841, 4.658, 23.934], [0.124, 8.204, 20.236], [10.288, 8.161, 22.418], [7.956, 4.737, 20.03], [0.064, 1.198, 20.297], [0.057, 10.037, 18.382], [1.158, 1.162, 23.893], [8.844, 1.157, 23.935], [8.182, 1.26, 16.597], [9.172, 6.41, 22.124], [3.601, 4.662, 23.931], [7.996, 9.749, 18.123], [7.382, 3.749, 10.602], [0.157, 6.456, 18.352], [0.631, 5.18, 13.6], [5.679, 1.168, 15.899], [5.532, 2.746, 18.323], [10.234, 1.199, 14.567], [1.954, 7.465, 14.197], [7.517, 4.38, 15.67], [6.699, 10.038, 16.478], [6.896, 0.11, 12.383], [5.482, 10.142, 18.294], [2.313, 4.634, 15.807], [6.392, 6.199, 16.339], [8.055, 6.368, 17.91], [6.715, 2.796, 16.585], [7.827, 7.377, 12.253], [6.204, 6.56, 14.366], [9.288, 5.006, 14.607]]}, "structure_after_r2SCAN": {"cell_angstrom": [10.5, 10.5, 29.0], "elements": "Si Si Si O O Si O Si O O O O O Si O Si O Si O O O Si O O Si O O O O O Si Si Si O Si Si O Si O O O O Si O Si O O O O O Si Si O O O Si Si O O O Si O O Si O O O O O O O O Hf O O O Hf O O O O O O O O O O O Hf Hf O O O O Hf O Hf Hf Hf Hf Hf O O O O Hf O Hf O Hf Hf O O O O Hf O O Hf O Hf Hf Hf O O Hf Hf O Hf Hf O O O O Hf O O O O O O O O O Rb O O O O Rb O O Zr Rb O Rb Zr O Zr O O Zr", "tags": "100000100111101010100010000011111100110000011010001111111110111101101000122212212212222111111221112121211212122211211122211221112212212111221221111111111111111111", "positions_angstrom": [[7.124, 6.367, 13.035], [4.351, 6.326, 8.647], [2.448, 8.462, 7.798], [2.838, 4.144, 5.958], [7.627, 9.33, 5.101], [5.653, 1.527, 7.548], [5.271, 0.613, 8.818], [7.677, 0.293, 5.795], [6.146, 0.677, 6.228], [6.249, 8.746, 16.71], [9.667, 8.175, 10.138], [5.928, 5.756, 12.054], [8.361, 9.93, 15.034], [7.079, 5.138, 5.901], [10.484, 9.037, 13.876], [1.261, 4.443, 6.208], [4.028, 6.279, 10.229], [0.442, 7.311, 6.149], [3.373, 10.245, 10.714], [1.574, 8.473, 6.415], [0.241, 3.421, 5.407], [9.214, 2.897, 5.723], [8.895, 7.341, 15.18], [8.537, 1.519, 5.064], [8.112, 7.9, 5.731], [5.745, 7.101, 8.489], [7.882, 7.853, 7.352], [10.353, 6.924, 7.6], [0.84, 0.75, 10.741], [2.043, 10.162, 12.915], [0.157, 7.329, 9.189], [1.421, 8.703, 13.249], [8.103, 7.964, 10.629], [0.35, 5.865, 9.888], [7.291, 6.694, 8.341], [4.309, 4.074, 6.637], [8.258, 5.226, 13.226], [9.54, 8.839, 15.195], [3.362, 9.729, 8.146], [4.557, 2.524, 6.949], [8.149, 4.062, 5.339], [8.451, 0.153, 7.213], [8.473, 1.536, 8.081], [7.15, 9.118, 10.251], [3.764, 0.327, 9.254], [7.405, 5.312, 7.492], [1.466, 8.282, 9.076], [3.285, 7.091, 7.713], [7.002, 2.208, 8.151], [9.685, 7.836, 5.296], [2.211, 0.53, 11.553], [1.971, 6.434, 13.021], [7.894, 6.492, 9.802], [3.326, 5.649, 12.639], [10.37, 3.23, 10.028], [10.015, 1.748, 10.696], [3.198, 2.957, 10.618], [9.011, 1.184, 9.544], [9.312, 1.874, 12.091], [4.376, 4.826, 8.071], [4.467, 5.401, 11.508], [4.529, 3.792, 11.09], [2.215, 4.136, 10.194], [0.809, 4.392, 9.431], [0.984, 4.418, 7.828], [3.212, 1.889, 9.376], [2.77, 2.032, 11.914], [9.368, 2.627, 7.321], [1.377, 7.608, 12.012], [7.318, 6.586, 5.166], [1.026, 5.926, 5.57], [5.529, 4.662, 5.711], [2.196, 10.495, 19.899], [4.725, 6.993, 22.233], [7.212, 1.747, 23.992], [4.725, 10.493, 22.234], [7.58, 3.571, 20.017], [7.254, 6.994, 22.035], [2.007, 6.989, 22.056], [6.137, 5.186, 20.363], [7.211, 5.245, 23.989], [4.412, 1.74, 24.052], [6.086, 1.721, 20.43], [9.652, 8.741, 24.055], [1.966, 5.24, 24.012], [7.212, 8.75, 23.985], [9.981, 3.486, 22.24], [3.732, 6.985, 18.294], [7.521, 10.449, 19.972], [4.888, 8.746, 18.635], [6.116, 8.787, 20.31], [0.865, 5.197, 20.289], [6.201, 6.948, 18.498], [7.254, 10.5, 22.031], [3.264, 6.991, 23.635], [10.391, 8.971, 16.524], [2.289, 7.002, 19.904], [10.171, 5.29, 18.477], [11.099, 1.738, 22.535], [10.006, 1.756, 18.512], [8.505, 10.492, 23.62], [3.367, 5.243, 20.132], [2.008, 10.492, 22.054], [0.782, 3.377, 18.381], [3.68, 3.468, 18.354], [3.263, 3.489, 23.635], [8.72, 3.731, 18.274], [11.096, 5.238, 22.538], [8.705, 8.705, 20.117], [8.504, 6.991, 23.622], [3.263, 10.491, 23.636], [9.981, 10.489, 22.238], [3.407, 8.742, 20.09], [3.348, 1.736, 20.221], [7.256, 3.49, 22.032], [2.173, 3.482, 19.9], [5.689, 5.167, 16.767], [8.625, 1.742, 19.977], [8.504, 3.488, 23.621], [4.412, 8.741, 24.052], [5.843, 5.243, 22.516], [4.879, 5.236, 18.724], [7.619, 6.995, 19.929], [2.009, 3.485, 22.053], [4.727, 3.492, 22.236], [10.154, 8.725, 18.542], [4.764, 1.732, 18.83], [10.567, 5.172, 16.453], [5.842, 8.744, 22.514], [5.844, 1.743, 22.515], [3.683, 10.512, 18.346], [1.968, 8.742, 24.012], [9.65, 5.238, 24.053], [0.888, 8.779, 20.324], [11.097, 8.741, 22.537], [8.712, 5.312, 20.151], [0.828, 1.761, 20.381], [0.748, 10.603, 18.446], [1.968, 1.742, 24.012], [9.654, 1.737, 24.054], [8.772, 1.816, 16.71], [9.982, 6.99, 22.243], [4.411, 5.242, 24.05], [8.677, 10.288, 18.215], [7.601, 3.837, 10.746], [0.883, 7.018, 18.445], [0.898, 5.415, 13.616], [6.181, 1.715, 16.22], [6.21, 3.344, 18.52], [10.556, 1.528, 14.437], [2.286, 7.641, 14.18], [8.016, 4.906, 15.8], [7.311, 10.611, 16.641], [7.025, 0.081, 12.403], [6.168, 10.636, 18.469], [2.843, 5.401, 15.978], [6.924, 6.769, 16.369], [8.771, 6.971, 18.093], [7.288, 3.348, 16.762], [7.894, 7.566, 12.226], [6.402, 6.838, 14.407], [9.658, 5.538, 14.75]]}, "run_times": ["melt and quench of 2 cells with the learned potential PET-MAD, 64 runs (162 atoms): 2,123 to 4,220 s each on 4 vCPUs (AMD EPYC, Intel Xeon).", "r²SCAN relaxation, 127 runs (162 atoms): 100 to 1,238 s each on 16 vCPUs (AMD EPYC, Intel Xeon).", "HSE06 single point, 4 runs (162 atoms): 411 to 592 s each on 16 vCPUs (AMD EPYC)."]}